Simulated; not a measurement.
{"formula": "BNH2F2", "space_group": "Cmc2_1", "property": "relaxed structure and formation energy", "method": {"name": "r²SCAN+rVV10", "program": "dft", "known_error": "On molecular and organic crystals with hydrogen in our tests, none with a Hubbard U, it put 14 formation energies 0.1 eV per atom below their measured enthalpies, and made volumes 5% too small, on average. Its competing phases and elements may have used any of our builds. Put on one zero, their energies agreed within 0.13 meV per atom in nine of ten, but about one magnetic run in fifty ended in another state."}, "notes": ["A learned potential took the relaxation's first steps, and DFT finished it. No distortion of lower symmetry was looked for, except any that an order of spins or orbitals brings, so the crystal may be unstable against one.", "The hull is built from a list of measured and predicted phases of these elements, in the same method. Most of those were relaxed by a learned potential and then loosely by DFT, which in a few left the potential's cell as it was.", "The formation energy leaves out zero-point energy, which matters with so much hydrogen, and in our tests those of compounds rich in N–H bonds lay 0.06 to 0.19 eV per atom below their measured enthalpies.", "Our list of phases has no other structure of this formula, so none was compared.", "The gap in r²SCAN+rVV10 is typically 20 to 30% too narrow, by our tests."], "structure": {"cell": {"a": 8.118, "b": 4.906, "c": 4.554}, "sites": [["B", "4a", 0, 0.1516, 0], ["N", "4a", 0, 0.1336, 0.3471], ["H", "8b", 0.1004, 0.2414, 0.4176], ["F", "8b", 0.1407, 0.2933, 0.9116]], "relaxed_in": "r²SCAN+rVV10", "before_relaxation": {"source": "a calculated one from the Alexandria database", "space_group": "Cmc2_1", "cell": {"a": 8.433, "b": 5.159, "c": 4.62}, "sites": [["B", "4a", 0, 0.145, 0], ["N", "4a", 0, 0.1273, 0.3453], ["H", "8b", 0.0973, 0.2307, 0.4151], ["F", "8b", 0.1371, 0.2811, 0.9136]]}}, "values": {"formation_energy_eV_per_atom": -1.811, "energy_above_hull_meV_per_atom": 17, "cohesive_energy_eV_per_atom": 4.73, "band_gap_eV": 8.54, "gap_is_direct": true, "least_direct_gap_eV": 8.54, "density_g_per_cm3": 2.37, "volume_Å3_per_atom": 7.56, "magnetic_order": "none", "dimensions_of_bonding": 1, "is_polar": true, "nearest_neighbours_Å": {"N–H": 1.02, "B–F": 1.4}, "neighbours": {"B": "2 F at 1.40 Å (110° apart) and 2 N at 1.56 and 1.58 Å", "N": "2 H at 1.02 Å (106° apart) and 2 B at 1.56 and 1.58 Å (B–N–B 120°)", "H": "1 N at 1.02 Å, facing 1 F at 2.11 Å (N–H···F 138°)", "F": "1 B at 1.40 Å"}, "lowest_mixture_of_other_formulas": [{"formula": "BNH3F3", "space_group": "Pbca", "share_of_atoms": 0.889, "formation_energy_eV_per_atom": -1.88, "structure_is_from": "the Materials Project"}, {"formula": "BN", "space_group": "P6_3/mmc", "share_of_atoms": 0.111, "formation_energy_eV_per_atom": -1.409, "structure_is_from": "the Materials Project"}], "energy_above_that_mixture_meV_per_atom": 17}, "notes_on_the_results": {"notes": ["Through its 2 N and 2 F, B shares corners with 2 B (B–N–B 120°).", "The strongest bonds, judged by their lengths, form chains, and the shortest contact between those is H–F at 2.11 Å. Between atoms other than H it is F–F at 2.92 Å.", "The formation energy is relative to α-rhombohedral B, N₂ molecules, H₂ molecules and F₂ molecules.", "No moments survive from a start with parallel spins.", "The band gap is direct, at Γ."]}, "run_times": {"relaxation_and_ground_state": ["The learned potential PET-MAD, first guess at the structure, which DFT may not use (12 atoms): 15 s on 4 vCPUs (AMD EPYC).", "r²SCAN+rVV10 single point (12 atoms, 90 k-points, spin-polarised): 13 s on 4 vCPUs (Intel Xeon).", "r²SCAN+rVV10 relaxation (12 atoms, 90 k-points, 10 steps): 16 s on 4 vCPUs (Intel Xeon).", "r²SCAN+rVV10 relaxation (12 atoms, 448 k-points, 2 steps): 10 s on 16 vCPUs (Intel Xeon).", "r²SCAN+rVV10 single point with band energies, 2 runs (12 atoms, 90 k-points): 10 s (bands at 4 k-points) and 22 s (bands at 108 k-points) on 4 vCPUs (Intel Xeon).", "Together these used 7.7 vCPU-minutes."]}}